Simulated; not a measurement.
{"material": "amorphous SiO₂/largely crystalline HfO₂ with an oxide layer of 75% W and 25% Ce", "family": "dipole layers between amorphous silica and largely crystalline hafnia", "design": {"dopant": "W", "codopant": "Ce", "share": 25}, "added_cations_1e14_per_cm2": {"Ce": 1.81, "W": 5.44}, "method": "Learned potentials made this structure. NEP89 quenched the two films, and PET-MAD relaxed them, and then, with every mass set to 25 u, melted the middle of the stack at 5000 K, held it at 3200 K for 4.5 ps, cooled it to 1400 K in 9 ps and then to 100 K, and relaxed it. r²SCAN at 500 eV (PAW, Γ point, dipole correction) then relaxed it for up to 12 steps, towards 0.12 eV/Å. Atoms tagged 0 stayed where the potentials put them, and those tagged 2 moved as one body. The undoped stacks' and crystalline oxides' values were calculated beforehand in the DFT code, with the same PAW files. A threshold shift is the vacuum step of a blank, which is the same stack with a layer of HfO₂, less this stack's.", "check_against_measurements": "This method missed its check: for six elements, differences between mean shifts were 0.32 V off, where 0.25 was allowed and predicting no change gives 0.44. That supports a large change's direction, and not its size. The other quantities are unchecked. No measured shift was compared for Ce. No measured shift was compared for W.", "limits": "There is no silicon channel, gate metal or fixed charge, and the layer was put at the interface by hand. The potentials have no explicit long-range electrostatics. PET-MAD's energies favour large dipoles more than r²SCAN's do, so it probably exaggerates differences between layers. The slab's free faces can set its gap. The melt's height is fixed by an assumed volume for each oxide, which the added thickness mostly repeats.", "note": "This is one small glass. Its step scatters from glass to glass by 0.6 to 1.2 V, depending on the layer, so only the mean of many is a prediction. A state's shares are as the DFT code divides it among the atoms, and another division would give other shares.", "zero_of_the_shifts": "The blank only adds HfO₂ to HfO₂, which should shift nothing, yet its vacuum step lies 0.26 ± 0.05 V from that of the stack with no layer, for an unknown cause. So the zero of these shifts is unsure by about that much, and those from the blank were mostly more negative than the measured ones.", "threshold_shift_of_all_cells_V": {"mean": -0.38, "standard_error": 0.066, "cells": 123, "mean_from_the_stack_with_no_layer": -0.108}, "r2SCAN": {"vacuum_step_hafnia_less_silica_eV": -1.381, "slab_gap_eV": 1.301, "highest_filled_state_shares": {"O": 0.94, "Si": 0.0, "Hf": 0.05, "W": 0.0, "Ce": 0.0}, "lowest_empty_state_shares": {"O": 0.04, "Si": 0.0, "Hf": 0.0, "W": 0.0, "Ce": 0.95}, "threshold_shift_V": 0.105, "largest_force_left_eV_per_angstrom": 0.088, "dopants": {"Ce": {"effective_coordination_number": 5.82, "oxygen_bond_angstrom": 2.265, "share_of_its_oxygens_on_Si": 0.08, "share_of_its_oxygens_on_Hf": 0.46}, "W": {"effective_coordination_number": 4.71, "oxygen_bond_angstrom": 1.85, "share_of_its_oxygens_on_Si": 0.2, "share_of_its_oxygens_on_Hf": 0.57}}, "Si_O_Si_bridges": 44, "oxygens_on_one_Si": 8, "O_O_bonds": 0}, "structure_from_the_learned_potentials": {"cell_angstrom": [10.5, 10.5, 30.0], "elements": "O O O O O O Si O Si Si Si O O O O O Si Si Si O O O O O O Si Si Si O O O Si O O O O Si O O O O Si O O O O Si Si O O Si Si O O Si O O O O O Si Si Si Si O O O Si O O O Si O O Hf O O Hf Hf Hf O O O Hf O O O O Hf O O O Hf O O Hf O O O O Hf O Hf O O Hf O O O O O O Hf Hf Hf O Hf Hf O O O Hf Hf O Hf O O O Hf O Hf O O O O O O O O Hf Hf O O Hf W O W O O O O O O O O O O Ce Ce O O W O O W O O O W W O O O O", "tags": "010001100100101110101101100111011110100001101111011100001100000110101010222211121121122122122121222111221222211122111111122211121211212121222211111111111111111111111111111111", "positions_angstrom": [[2.609, 7.785, 8.069], [6.674, 5.528, 11.463], [5.663, 5.964, 8.286], [4.306, 8.141, 6.121], [8.296, 1.01, 5.958], [7.615, 8.099, 11.731], [6.681, 10.373, 14.61], [8.242, 5.737, 7.281], [5.286, 4.387, 8.22], [0.613, 2.106, 11.35], [10.488, 8.053, 6.235], [6.395, 3.799, 7.211], [2.237, 1.833, 11.255], [2.153, 3.563, 5.501], [5.489, 3.844, 9.746], [1.422, 9.841, 8.915], [2.679, 5.628, 10.89], [8.825, 5.439, 5.795], [1.248, 8.246, 8.877], [3.838, 4.085, 7.558], [4.454, 1.137, 9.841], [1.383, 5.754, 11.871], [0.274, 1.742, 5.791], [5.736, 1.232, 14.773], [5.132, 8.528, 11.888], [6.728, 1.001, 6.288], [0.624, 3.317, 6.035], [3.551, 8.425, 11.731], [7.821, 6.875, 9.513], [10.454, 0.842, 10.545], [6.477, 1.127, 7.916], [5.631, 0.297, 9.076], [6.029, 5.948, 16.772], [6.532, 10.148, 10.298], [3.99, 4.978, 11.532], [6.797, 8.0, 7.305], [1.259, 3.508, 9.056], [1.538, 8.068, 5.717], [9.853, 0.628, 7.985], [2.889, 5.972, 6.046], [6.051, 10.086, 5.864], [0.24, 6.894, 11.67], [1.648, 1.912, 8.774], [4.785, 4.361, 5.141], [2.998, 9.786, 11.066], [2.239, 4.767, 9.546], [3.479, 0.831, 11.111], [0.576, 0.689, 9.045], [9.567, 6.902, 5.497], [0.291, 3.391, 10.37], [6.539, 9.3, 11.708], [7.809, 6.632, 11.097], [9.976, 4.324, 5.465], [4.895, 9.647, 8.185], [7.15, 6.618, 8.098], [6.222, 2.207, 5.304], [1.088, 2.474, 17.359], [0.672, 7.721, 10.325], [7.487, 4.775, 5.032], [0.604, 3.731, 7.589], [3.409, 4.463, 6.024], [5.507, 8.925, 6.867], [6.265, 3.812, 5.59], [5.485, 4.423, 11.284], [3.18, 7.192, 10.742], [0.049, 7.833, 7.887], [5.596, 3.31, 12.462], [2.859, 7.511, 6.486], [9.298, 6.184, 11.557], [9.984, 9.557, 5.886], [9.435, 2.572, 15.626], [9.77, 0.587, 6.378], [8.904, 3.595, 22.954], [1.911, 8.846, 22.961], [7.155, 10.26, 23.439], [3.655, 1.2, 24.968], [7.14, 2.276, 20.812], [0.002, 5.885, 19.636], [1.853, 3.116, 20.939], [5.406, 2.347, 24.542], [3.21, 6.02, 17.396], [3.375, 1.673, 15.247], [3.66, 8.891, 24.919], [4.902, 1.973, 16.758], [9.04, 9.743, 19.204], [1.908, 6.124, 23.151], [7.157, 6.45, 24.964], [0.215, 4.679, 21.291], [7.156, 5.01, 23.438], [1.907, 3.596, 22.957], [3.555, 0.825, 17.841], [5.409, 3.593, 22.955], [3.656, 10.259, 23.443], [3.842, 2.206, 21.146], [8.906, 8.844, 22.958], [5.71, 9.105, 17.395], [0.158, 6.45, 24.966], [5.405, 0.872, 23.154], [7.157, 1.201, 24.964], [5.094, 2.261, 19.071], [7.216, 6.072, 19.604], [1.275, 10.405, 13.851], [8.905, 2.347, 24.539], [3.658, 3.642, 24.913], [3.798, 7.496, 20.705], [1.909, 7.595, 24.544], [1.907, 0.874, 23.153], [0.156, 1.202, 24.966], [3.658, 6.448, 24.964], [3.592, 10.073, 21.183], [6.331, 0.546, 17.22], [3.848, 8.682, 17.098], [0.156, 10.261, 23.442], [3.657, 5.01, 23.438], [8.908, 8.623, 20.833], [6.14, 7.751, 18.874], [2.078, 8.011, 17.301], [1.846, 8.535, 20.778], [3.564, 4.723, 21.316], [1.643, 9.382, 18.919], [0.167, 7.407, 21.089], [5.407, 7.596, 24.54], [1.907, 2.347, 24.542], [0.156, 8.892, 24.917], [5.527, 3.42, 20.818], [8.954, 7.125, 19.278], [7.136, 4.79, 21.325], [8.906, 0.871, 23.151], [3.551, 5.816, 19.619], [5.405, 8.844, 22.955], [5.598, 8.707, 20.82], [7.18, 9.875, 21.347], [5.407, 6.122, 23.149], [0.232, 9.936, 21.247], [7.154, 8.893, 24.914], [10.457, 2.228, 20.648], [7.157, 3.644, 24.916], [7.165, 7.361, 21.133], [0.154, 3.643, 24.913], [0.156, 5.011, 23.439], [8.907, 7.596, 24.542], [8.907, 6.123, 23.152], [2.091, 1.408, 19.772], [8.774, 3.312, 20.89], [4.411, 2.444, 13.728], [6.191, 9.076, 15.426], [1.745, 4.11, 17.22], [4.998, 3.71, 15.108], [1.789, 6.973, 19.221], [3.676, 3.681, 17.22], [4.318, 1.001, 12.506], [1.719, 7.207, 15.385], [8.104, 0.356, 15.285], [0.162, 2.33, 12.859], [2.884, 3.151, 13.326], [5.157, 10.016, 19.308], [2.885, 8.318, 13.234], [1.131, 2.02, 14.723], [0.102, 0.513, 19.118], [0.461, 5.344, 17.629], [8.871, 1.649, 18.1], [3.914, 0.914, 19.636], [8.786, 4.619, 19.369], [6.817, 3.015, 16.75], [8.108, 1.802, 16.522], [0.193, 7.87, 13.026], [4.18, 6.28, 14.774], [2.048, 4.311, 19.328], [4.561, 5.309, 16.115], [1.37, 8.624, 14.271], [6.87, 10.184, 13.01], [1.065, 9.357, 16.066], [1.659, 4.185, 15.447], [5.407, 5.006, 19.42]]}, "structure_after_r2SCAN": {"cell_angstrom": [10.5, 10.5, 30.0], "elements": "O O O O O O Si O Si Si Si O O O O O Si Si Si O O O O O O Si Si Si O O O Si O O O O Si O O O O Si O O O O Si Si O O Si Si O O Si O O O O O Si Si Si Si O O O Si O O O Si O O Hf O O Hf Hf Hf O O O Hf O O O O Hf O O O Hf O O Hf O O O O Hf O Hf O O Hf O O O O O O Hf Hf Hf O Hf Hf O O O Hf Hf O Hf O O O Hf O Hf O O O O O O O O Hf Hf O O Hf W O W O O O O O O O O O O Ce Ce O O W O O W O O O W W O O O O", "tags": "010001100100101110101101100111011110100001101111011100001100000110101010222211121121122122122121222111221222211122111111122211121211212121222211111111111111111111111111111111", "positions_angstrom": [[2.609, 7.785, 8.069], [6.777, 5.498, 11.453], [5.663, 5.964, 8.286], [4.306, 8.141, 6.121], [8.296, 1.01, 5.958], [7.791, 8.067, 11.689], [7.042, 10.342, 14.422], [8.242, 5.737, 7.281], [5.286, 4.387, 8.22], [0.681, 2.053, 11.321], [10.488, 8.053, 6.235], [6.395, 3.799, 7.211], [2.287, 1.689, 11.24], [2.153, 3.563, 5.501], [5.555, 3.822, 9.71], [1.422, 9.832, 8.9], [2.801, 5.562, 10.871], [8.825, 5.439, 5.795], [1.258, 8.24, 8.867], [3.838, 4.085, 7.558], [4.531, 1.144, 9.819], [1.516, 5.72, 11.859], [0.274, 1.742, 5.791], [6.025, 1.14, 14.632], [5.312, 8.484, 11.772], [6.728, 1.001, 6.288], [0.624, 3.317, 6.035], [3.738, 8.353, 11.591], [7.86, 6.852, 9.494], [10.465, 0.825, 10.526], [6.477, 1.127, 7.916], [5.676, 0.277, 9.054], [6.443, 5.882, 16.452], [6.651, 10.101, 10.185], [4.106, 4.909, 11.53], [6.797, 8.0, 7.305], [1.303, 3.483, 9.038], [1.538, 8.068, 5.717], [9.853, 0.628, 7.985], [2.889, 5.972, 6.046], [6.051, 10.086, 5.864], [0.35, 6.832, 11.651], [1.67, 1.889, 8.75], [4.785, 4.361, 5.141], [3.144, 9.684, 10.908], [2.32, 4.702, 9.545], [3.556, 0.737, 11.049], [0.584, 0.677, 9.026], [9.567, 6.902, 5.497], [0.37, 3.36, 10.374], [6.715, 9.264, 11.59], [7.923, 6.587, 11.071], [9.976, 4.324, 5.465], [4.895, 9.647, 8.185], [7.15, 6.618, 8.098], [6.222, 2.207, 5.304], [1.487, 2.414, 17.119], [0.773, 7.688, 10.328], [7.487, 4.775, 5.032], [0.604, 3.731, 7.589], [3.409, 4.463, 6.024], [5.507, 8.925, 6.867], [6.265, 3.812, 5.59], [5.606, 4.386, 11.239], [3.338, 7.099, 10.653], [0.049, 7.833, 7.887], [5.802, 3.184, 12.31], [2.859, 7.511, 6.486], [9.415, 6.115, 11.506], [9.984, 9.557, 5.886], [9.807, 2.47, 15.526], [9.77, 0.587, 6.378], [9.379, 3.426, 22.659], [2.386, 8.677, 22.666], [7.63, 10.091, 23.144], [4.13, 1.031, 24.673], [7.591, 2.117, 20.522], [0.471, 5.742, 19.376], [2.304, 2.986, 20.652], [5.881, 2.178, 24.247], [3.615, 5.906, 17.126], [3.667, 1.615, 15.109], [4.135, 8.722, 24.624], [5.291, 1.896, 16.565], [9.541, 9.563, 18.881], [2.383, 5.956, 22.856], [7.632, 6.282, 24.668], [0.686, 4.513, 21.012], [7.631, 4.841, 23.143], [2.382, 3.428, 22.662], [4.021, 0.647, 17.578], [5.884, 3.424, 22.66], [4.131, 10.09, 23.148], [4.31, 2.034, 20.892], [9.381, 8.675, 22.662], [6.14, 8.988, 17.157], [0.633, 6.282, 24.671], [5.88, 0.704, 22.859], [7.632, 1.032, 24.669], [5.513, 2.118, 18.801], [7.693, 5.915, 19.307], [1.51, 10.347, 13.742], [9.38, 2.179, 24.244], [4.133, 3.473, 24.618], [4.292, 7.346, 20.431], [2.384, 7.426, 24.248], [2.382, 0.705, 22.858], [0.631, 1.033, 24.671], [4.133, 6.28, 24.669], [4.03, 9.93, 20.907], [6.798, 0.47, 16.994], [4.29, 8.515, 16.852], [0.632, 10.092, 23.147], [4.132, 4.841, 23.142], [9.376, 8.466, 20.535], [6.622, 7.614, 18.58], [2.505, 7.894, 17.097], [2.317, 8.386, 20.518], [4.033, 4.562, 21.012], [2.17, 9.275, 18.691], [0.627, 7.249, 20.822], [5.882, 7.428, 24.244], [2.382, 2.178, 24.246], [0.631, 8.723, 24.622], [5.992, 3.27, 20.528], [9.421, 6.976, 19.0], [7.61, 4.625, 21.024], [9.381, 0.702, 22.856], [4.027, 5.68, 19.345], [5.88, 8.676, 22.66], [6.087, 8.54, 20.536], [7.667, 9.71, 21.043], [5.882, 5.953, 22.854], [0.694, 9.786, 20.952], [7.629, 8.724, 24.619], [10.918, 2.068, 20.375], [7.632, 3.475, 24.62], [7.628, 7.192, 20.84], [0.629, 3.474, 24.618], [0.631, 4.842, 23.144], [9.382, 7.428, 24.247], [9.382, 5.954, 22.856], [2.55, 1.307, 19.475], [9.229, 3.145, 20.59], [4.65, 2.32, 13.573], [6.611, 9.001, 15.199], [2.174, 4.048, 16.971], [5.365, 3.599, 14.903], [2.266, 6.851, 18.996], [4.086, 3.603, 17.001], [4.443, 0.848, 12.422], [2.066, 7.126, 15.191], [8.483, 0.344, 15.035], [0.281, 2.29, 12.841], [3.146, 3.061, 13.155], [5.625, 9.881, 19.049], [3.078, 8.272, 13.091], [1.389, 1.94, 14.603], [0.565, 0.376, 18.833], [0.909, 5.309, 17.357], [9.25, 1.54, 17.97], [4.348, 0.756, 19.391], [9.266, 4.472, 19.083], [7.203, 2.956, 16.592], [8.447, 1.699, 16.403], [0.322, 7.81, 13.007], [4.568, 6.173, 14.483], [2.461, 4.219, 19.06], [4.965, 5.226, 15.837], [1.595, 8.552, 14.152], [7.113, 10.222, 12.812], [1.371, 9.252, 15.962], [2.044, 4.118, 15.21], [5.872, 4.867, 19.124]]}, "run_times": ["melt and quench of 2 cells with the learned potential PET-MAD, 64 runs (174 atoms): 2,205 to 5,605 s each on 4 vCPUs (AMD EPYC, Intel Xeon).", "r²SCAN relaxation, 128 runs (174 atoms): 479 to 16,549 s each on 16 vCPUs (AMD EPYC, Intel Xeon).", "HSE06 single point, 4 runs (174 atoms): 662 to 1,140 s each on 16 vCPUs (AMD EPYC, Intel Xeon)."]}